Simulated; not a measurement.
{"formula": "Y2MgRu5B2", "space_group": "P4/mbm", "property": "orbital make-up of the electronic states", "method": {"name": "r²SCAN, with Löwdin's projections of the states", "program": "our DFT code", "known_error": "In our tests on 61 crystals, our DFT code and VASP agreed within 0.05 eV on a centre and 1 point on a share nine times in ten, but another choice of orbitals often changes a share by 10 to 60% of itself, and typically moves a centre by 0.1 eV, or by 0.3 for an early metal's d and 0.7 for a metal's p."}, "notes": ["Our DFT code projects the states on free atoms' orbitals, made orthogonal by Löwdin's method, and our own script averages over energy, so counts and shares are approximate.", "A shell's centre is the mean energy of the middle 80% of its filled states, over all its element's atoms, and its marks are the means around their 10% and 90% points. Its count includes its share of the bonds, so a formally empty shell has one too.", "Energies are from the Fermi level, and states are counted down to −12 eV, or −17 for Y 4d and B 2p. A shell may have gaps between its marks, so its centre is a mean and needn't be a level. Weight in a distant band can pull a mark far out, and the centre too.", "Densities of states are of both spins, and are converged to about 5%, except beside narrow peaks and in dips. Those at the Fermi level are averaged over about 0.1 eV, so beside a steep edge they take in its tail.", "The rest of the states lies in shells that aren't named, such as most elements' outer s, or in no orbital, as between the atoms. Most metals' empty p shells aren't projected on, so their neighbours' counts and shares take in part of that weight.", "The d shell of Y is wide enough to take in part of the neighbours' states, so its weight in the filled states and at the Fermi level can be too high."], "values": {"filled_shells": {"Y 4d": {"electrons_per_atom": 2.1, "centre_eV": -2.39, "lower_mark_eV": -5.4, "upper_mark_eV": -0.6}, "Ru 4d": {"electrons_per_atom": 7.4, "centre_eV": -2.01, "lower_mark_eV": -4.4, "upper_mark_eV": -0.4}, "B 2p": {"electrons_per_atom": 2.4, "centre_eV": -3.62, "lower_mark_eV": -5.2, "upper_mark_eV": -1.0}}, "states_at_the_fermi_level_per_eV_per_atom": 0.88, "mean_states_per_eV_per_atom_in_ranges_from_the_fermi_level": {"−1.5 to 0 eV": 1.26, "−0.3 to 0 eV": 1.03, "0 to 0.3 eV": 0.8, "0 to 1.5 eV": 0.41}, "shares_at_the_fermi_level_percent": {"Ru 4d": 76, "Y 4d": 8, "B 2p": 6, "the rest": 9}, "states_at_the_fermi_level_per_eV_per_atom_of_its_element": {"Y 4d": 0.36, "Ru 4d": 1.35, "B 2p": 0.27}}, "structure": {"cell": {"a": 9.625, "c": 3.126}, "sites": [["Y", "4g", 0.1757, 0.6757, 0], ["Mg", "2a", 0, 0, 0], ["Ru", "2c", 0, 0.5, 0.5], ["Ru", "8j", 0.0705, 0.2236, 0.5], ["B", "4g", 0.3764, 0.8764, 0]], "relaxed_in": "r²SCAN", "starting_structure": "a calculated one from the Alexandria database"}, "ground_state": {"method": "r²SCAN", "program": "our DFT code", "energy_above_hull_meV_per_atom": 94, "magnetic_order": "none"}, "notes_on_the_results": {"notes": ["Within 1.5 eV of the Fermi level the density of states, per eV and atom and averaged over about 0.1 eV, is highest (1.52) at −0.65 eV. It stays above half of that from −2.08 to +0.18 eV, which reaches beyond those 1.5 eV. Within 1.5 eV of the Fermi level it is lowest (0.14) at the upper end of that range."]}, "run_times": {"this_property": ["Our DFT code, r²SCAN single point with density of states (20 atoms, 176 k-points, 1,029-point k-mesh for the density of states): 55 s on 16 vCPUs (Intel Xeon)."]}}